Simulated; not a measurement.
{"formula": "SiNF", "space_group": "Pmn2_1", "property": "second-order optical susceptibility", "method": {"name": "r²SCAN perturbation theory to third order, for the electrons at low frequency with the ions held, on the structure from r²SCAN+rVV10", "program": "The DFT code for the response for the crystal's structure, with our own scripts for the figures over directions", "known_error": "In our tests on 17 crystals with gaps over 1.5 eV in r²SCAN, a main entry was typically 15% from the one measured with infrared light and at worst 3 times it, in NaNO₂, and small entries were far rougher."}, "notes": ["The response has local fields but no excitons, and keeps r²SCAN's own gap, which is about 6.0 eV on its k-mesh, though a mesh can miss the band edges.", "d is half of χ⁽²⁾, in Voigt's notation with x, y and z along a, b and c. Symmetry, and Kleinman's at low frequency, gives the entries that aren't listed, and all change sign in the inverted crystal.", "A powder's d is Kurtz and Perry's root mean square over orientations, which ignores phase matching. The largest d is a size, without its sign.", "Miller's ratio is the powder's d over the cube of the mean linear susceptibility.", "The remaining notes are on the crystal's structure and ground state.", "The gap in r²SCAN+rVV10 is typically 20 to 30% too narrow, by our tests."], "caution": "The crystal's structure or ground state is in some doubt; see the notes after the results.", "structure": {"cell": {"a": 2.892, "b": 4.823, "c": 4.829}, "sites": [["Si", "2a", 0, 0.1114, 0], ["N", "2a", 0, 0.984, 0.3332], ["F", "2a", 0, 0.4399, 0.0243]], "relaxed_in": "r²SCAN+rVV10", "starting_structure": "a calculated one from the Alexandria database"}, "values": {"powder_d_pm_per_V": 0.59, "largest_d_with_pump_and_harmonic_polarised_alike_pm_per_V": 0.93, "light_polarised_for_that_d": "at θ = 59° from z and φ = 0° from x", "d_pm_per_V": {"d31": -0.89, "d33": 0.62, "d32": 0.21}, "refractive_indices_for_light_polarised": {"along a": 1.76, "along b": 1.565, "along c": 1.738}, "miller_ratio_pm_per_V": 0.092}, "ground_state": {"method": "r²SCAN+rVV10", "program": "dft", "energy_above_hull_meV_per_atom": 13, "magnetic_order": "none"}, "notes_on_the_results": {"notes": ["The structure was relaxed with older ones.", "The remaining notes are on the crystal's structure and ground state.", "The crystal lies 13 meV per atom above another structure of this formula, one from our own calculations in space group Pca2_1."]}, "run_times": {"this_property": ["r²SCAN DFPT Raman tensors and χ⁽²⁾ with their ground state (6 atoms, 96 k-points, further k-points of its own for the field's response): 42 s on 16 vCPUs (Intel Xeon)."]}}